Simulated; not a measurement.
{"formula": "Pd4Cu5", "space_group": "Immm", "property": "electric field gradients and quadrupole couplings", "method": {"name": "r²SCAN", "program": "our DFT code", "known_error": "In our tests on 74 crystals, 83 quadrupole couplings of various elements lay typically 10% from the measured ones, and within 25% four times in five, though small ones can be far off."}, "notes": ["The gradients are for atoms at rest. Vzz is the tensor's principal value of largest size. A coupling is the size of eQVzz/h, for the isotope's tabulated quadrupole moment Q (Stone, IAEA, INDC(NDS)-0833, 2021). A site's number counts its element's sites in the structure's order.", "The gradient at Pd is what is left of large parts that cancel. In our repeats of gradients over 0.3 × 10²¹ V/m² that passed our other checks, our DFT code's and VASP's sizes differed by over a quarter at 3 of 36 sites of Pd and 12 of 55 of Pt."], "caution": "Some of these results are doubtful; see the notes after them.", "structure": {"cell": {"a": 2.733, "b": 8.099, "c": 10.65}, "sites": [["Pd", "8l", 0, 0.3288, 0.3421], ["Cu", "2a", 0, 0, 0], ["Cu", "4g", 0, 0.3494, 0], ["Cu", "4i", 0, 0, 0.3322]], "relaxed_in": "r²SCAN", "starting_structure": "a calculated one from the Alexandria database"}, "values": {"sites": {"Pd": {"Vzz_1e21_V_per_m2": 1.19, "asymmetry": 0.91, "isotope": "105Pd", "quadrupole_coupling_size_MHz": 19.1, "highest_NQR_line_MHz": 5.12}, "Cu1": {"Vzz_1e21_V_per_m2": -1.04, "asymmetry": 0.78, "Vzz_axis": "along c", "isotope": "63Cu", "quadrupole_coupling_size_MHz": 5.54, "highest_NQR_line_MHz": 3.04}, "Cu2": {"Vzz_1e21_V_per_m2": -0.82, "asymmetry": 0.07, "Vzz_axis": "along c", "isotope": "63Cu", "quadrupole_coupling_size_MHz": 4.34, "highest_NQR_line_MHz": 2.17}, "Cu3": {"Vzz_1e21_V_per_m2": -1.28, "asymmetry": 0.58, "Vzz_axis": "along b (towards a neighbouring Pd)", "isotope": "63Cu", "quadrupole_coupling_size_MHz": 6.82, "highest_NQR_line_MHz": 3.6}}}, "ground_state": {"method": "r²SCAN", "program": "our DFT code", "energy_above_hull_meV_per_atom": 30, "magnetic_order": "none"}, "notes_on_the_results": {"notes": ["At Cu1, a coarser mesh of k-points changes the gradient by 6%.", "By Löwdin's projections, Cu1's d orbitals hold 9.76 electrons, and dxy + dx²−y² − (dxz + dyz)/2 − dz² is 0.00, with z along the axis of Vzz; Cu2's d orbitals hold 9.80 electrons, and dxy + dx²−y² − (dxz + dyz)/2 − dz² is −0.01, with z along the axis of Vzz; Cu3's d orbitals hold 9.79 electrons, and dxy + dx²−y² − (dxz + dyz)/2 − dz² is 0.00, with z along the axis of Vzz. These counts move charge from anions to cations, so they compare only between sites with like neighbours, and to about 0.03 electron. A positive imbalance makes Vzz more positive, but uneven p orbitals, which aren't counted, often outweigh it.", "At Pd, a coarser mesh of k-points may change the gradient by up to a quarter, or by 0.04 × 10²¹ V/m² where it is small.", "Where the asymmetry is near 1, Vzz's sign and axis say little."]}, "run_times": {"this_property": ["Our DFT code, r²SCAN single point with electric field gradients, 2 runs (9 atoms): 13 s (1,536 k-points) and 33 s (3,456 k-points) on 16 vCPUs (AMD EPYC).", "Our DFT code, r²SCAN single point (9 atoms, 864 k-points): 52 s on 4 vCPUs (AMD EPYC).", "Together these used 16 vCPU-minutes."]}}